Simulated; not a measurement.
{"formula": "TaNb3S6", "space_group": "P6_322", "property": "relaxed structure and formation energy", "method": {"name": "r²SCAN", "program": "dft", "known_error": "On compounds other than oxides and halides in our tests, it missed measured formation enthalpies by 0.06 eV per atom and volumes by 1.6% on average. Its competing phases and elements may have used any of our builds. Put on one zero, their energies agreed within 0.13 meV per atom in nine of ten, but about one magnetic run in fifty ended in another state."}, "notes": ["A learned potential took the relaxation's first steps, and DFT finished it. No distortion of lower symmetry was looked for, except any that an order of spins or orbitals brings, so the crystal may be unstable against one.", "The values with spin–orbit coupling rest on a further run, with no atom moved and the spins started along c. All the others leave it out.", "In our tests the cohesive energies of 22 transition metals missed by 0.4 eV per atom on average, and a compound carries its elements' errors in proportion.", "A label such as Nb1 counts that element's sites, in the structure's order.", "The formation energy is relative to bcc Ta, bcc Nb and orthorhombic S₈.", "Our list of phases has no other structure of this formula, so none was compared.", "The magnetic orders were compared without spin–orbit coupling, which is strong on Ta, and can change which is lowest.", "r²SCAN can choose the wrong magnetic order, or give one to a crystal that really has none."], "caution": "Some of these results are doubtful; see the notes after them.", "structure": {"cell": {"a": 5.801, "c": 12.583}, "sites": [["Ta", "2c", "1/3", "2/3", 0.25], ["Nb", "2a", 0, 0, 0], ["Nb", "4f", "1/3", "2/3", 0.5028], ["S", "12i", -0.0027, 0.3315, 0.6252]], "relaxed_in": "r²SCAN", "before_relaxation": {"source": "a guess, made by putting other elements into another crystal's structure, and relaxing or resizing it with learned potentials", "space_group": "P6_322", "cell": {"a": 5.805, "c": 12.375}, "sites": [["Ta", "2c", "1/3", "2/3", 0.25], ["Nb", "2a", 0, 0, 0], ["Nb", "4f", "1/3", "2/3", 0.5011], ["S", "12i", 0.0004, 0.3321, 0.6281]]}}, "values": {"formation_energy_eV_per_atom": -1.28, "energy_above_hull_meV_per_atom": 41, "cohesive_energy_eV_per_atom": 5.78, "band_gap_eV": 0.36, "gap_is_direct": false, "least_direct_gap_eV": 0.61, "density_g_per_cm3": 5.9, "volume_Å3_per_atom": 18.34, "magnetic_order": "antiferromagnetic", "kind_of_order_is_decided_in_this_method": true, "net_moment_μB_per_formula_unit": 0.0, "formation_energy_with_spin_orbit_eV_per_atom": -1.278, "band_gap_with_spin_orbit_eV": 0.27, "dimensions_of_bonding": 3, "is_polar": false, "nearest_neighbours_Å": {"Nb–S": 2.48, "Ta–S": 2.48}, "neighbours": {"Ta": "6 S at 2.48 Å [TaS₆ octahedron, angles 84 to 96°]", "Nb1": "6 S at 2.49 Å and 6 Nb at 3.35 Å [NbS₆ trigonal prism]", "Nb2": "6 S (3 at 2.48 and 3 at 2.51 Å), 1 Ta at 3.18 Å and 6 Nb at 3.35 Å [NbS₆ trigonal prism]", "S": "3 Nb (1 at 2.48, 1 at 2.49 and 1 at 2.51 Å) and 1 Ta at 2.48 Å"}, "lowest_mixture_of_other_formulas": [{"formula": "Nb2S3", "space_group": "P6_322", "share_of_atoms": 0.667, "formation_energy_eV_per_atom": -1.341, "structure_is_from": "our own calculations"}, {"formula": "Ta3NbS6", "space_group": "P6_322", "share_of_atoms": 0.333, "formation_energy_eV_per_atom": -1.282, "structure_is_from": "OQMD"}], "energy_above_that_mixture_meV_per_atom": 41}, "notes_on_the_results": {"notes": ["The hull is built from a list of measured and predicted phases of these elements, in the same method. Most of those were relaxed by a learned potential and then loosely by DFT, which in a few left the potential's cell as it was. Where a further search of such a phase's structure and magnetic order ended lower and lowers the hull, that result counts.", "Through its 6 S, Ta shares faces with 2 Nb, and corners with 12 Nb. Through its 6 S, Nb1 shares edges with 6 Nb, and corners with 6 Ta. Through its 6 S, Nb2 shares a face with 1 Ta, edges with 6 Nb, and corners with 3 Ta.", "The relaxed crystal is itself among the listed phases, one built by analogy with a form of Nb₃VS₆.", "The band gap is indirect, from Γ to M. The least direct gap lies at a point near k = (0, 0, 0.13). Here k is in the reciprocal axes of the conventional cell.", "Without a U, the gap in r²SCAN of a compound with moments on an open d shell can be several times too narrow."]}, "run_times": {"relaxation_and_ground_state": ["The learned potential PET-MAD, first guess at the structure, which DFT may not use (20 atoms): 14 s on 4 vCPUs (AMD EPYC).", "r²SCAN single point, 3 runs (20 atoms): from 14 s (108 k-points, light settings) to 23 s (108 k-points, spin-polarised, light settings) on 4 vCPUs (AMD EPYC), summing to 54 s.", "r²SCAN single point, 9 runs (spin-polarised): from 11 s (20 atoms, 108 k-points, light settings) to 41 s (40 atoms, 72 k-points, light settings) on 16 vCPUs (AMD EPYC), summing to 3.5 min.", "r²SCAN relaxation, 2 runs (20 atoms, spin-polarised): 17 s (75 k-points, 5 steps) and 39 s (147 k-points, 6 steps) on 16 vCPUs (AMD EPYC).", "r²SCAN single point with band energies, 4 runs (20 atoms, spin-polarised): from 14 s (50 k-points, bands at 11 k-points) to 39 s (147 k-points, bands at 69 k-points) on 16 vCPUs (AMD EPYC), summing to 1.7 min.", "r²SCAN+SOC single point with band energies (20 atoms, 50 k-points, bands at 11 k-points): 28 s on 16 vCPUs (AMD EPYC).", "Together these used 1.8 vCPU-hours."]}}